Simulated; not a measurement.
{"subject": "A step of wet etching: the Si–Si bond of Si(SiH₃)₃–SiH₃, attacked in water by HF, with 3 further water molecules", "context": "The cluster is a free molecule that stands for one site of silicon, with no lattice to hold it. The etchant is met in dilute HF. Clusters and etchants are crossed systematically, so this needn't be a workable etch, and one step's rate isn't a film's etch rate.", "cluster_smiles": "[SiH3][Si:1]([SiH3])([SiH3])[SiH3:2]", "etchant_smiles": "[FH:3]", "numbered_atoms": "1 is the centre, 2 leaves it, and 3 or an atom like it attacks. Protons on N, O, S and halogens are free to move, so the names are of the starting forms.", "total_charge": 0, "method": {"search": "A learned potential (OrbMol-v2), with a correction for the solvent that we fitted to DFT, searched at random for the complexes, intermediates and saddles, with protons passing directly or by way of the other molecules. It kept only paths on which the named etchant breaks the named bond, though a water may bind the centre too, and which leave the cluster's other bonds whole. So an attack by another of the molecules, on another bond or on a capping group may be faster. Most of that search ran on a quicker network that we taught to copy the potential, which then refined the lowest. All structures are closed shells, so no path by way of radicals, or of the solid's own electrons and holes, was searched.", "structures_and_vibrations": "B3LYP-D4 in PySCF, in a C-PCM continuum of water with SMD's radii (but at least 2 Å for metals), then converged the lowest candidates, followed each saddle downhill to both its ends by relaxations in short steps, and gave the vibrations, by differences of its forces. Its basis is def2-SVP on H to F, and def2-TZVP on heavier atoms without the main groups' f functions, with diffuse functions on N, chalcogens and halogens. Every structure, vibration and energy here is from DFT or beyond. ", "energies": "Final energies are single points by PySCF, in the def2-TZVPD basis with density fitting, in SMD's continuum of water at 25 °C, with SMD18's radii for Br and I and at least 2 Å for each metal. Elements past Kr have def2's scalar-relativistic core potentials, and there is no other relativity, no spin–orbit coupling and no counterpoise correction. The second continuum is C-PCM, with 1.2 times the van der Waals radii (1.32 Å for H, and at least 2.4 Å for metals) and no surface tensions. The values in a vacuum are on the same structures. There most ions with two or more negative charges don't bind their last electrons, which only the basis holds in. CCSD(T) is a composite estimate of its basis limit in a vacuum, with ωB97M-V's solvation energy added: Hartree–Fock in quadruple zeta, MP2's correlation extrapolated from triple and quadruple zeta (both by PySCF), and Psi4's DLPNO-CCSD(T) less its local MP2 in triple zeta, with its normal cut-offs, but for a tight one on pairs and looser ones on triples. The bases are jun-cc-pV(n+d)Z for H, B to F and Al to Cl, cc-pwCVnZ for the d block, and aug-cc-pwCVnZ less its highest diffuse shell for the heavier p block, with core potentials from Cu on. The d block's outer cores and the heavier p block's d shells are correlated, and other cores are frozen. On 14 small reactions of ours, the local approximation was 0.014 eV (0.6% of their mean size) from canonical CCSD(T) on average, and at most 0.04 eV (3%), and bound every complex a little too weakly.", "charges_and_bond_orders": "Charges, Wiberg's bond orders (both in intrinsic atomic orbitals) and frontier levels are ωB97M-V's in SMD. Atoms are numbered by their lines in that point's own structure, and angles are in degrees.", "free_energies": "A free energy adds to each method's energy the zero-point and thermal terms of a rigid rotor and harmonic oscillator, with Grimme's free-rotor entropy for soft modes, at 1 mol/L. Each state is the lowest arrangement that was found for it, with no symmetry number or entropy of conformers, so values are for one bond. Changes of conformer and of hydrogen bonds, the moves of protons away from an intermediate's centre or within the reactants' and products' complexes, and a metal's uptake of water are all taken to be fast.", "barriers_and_rates": "The barrier is the largest rise in free energy along the path, from the separate reactants, their complex, or any intermediate that is reached before that rise's top. B3LYP-D4, with estimated thermal terms, judges which minima off the path are so reached. But where such a minimum seemed deep enough to raise the barrier, and its way in lay within about 30 kJ/mol of that top, ωB97M-V at 25 °C settles it for all methods. Every method's barrier is along the path that is lowest by ωB97M-V, which needn't be its own lowest. Rates are Eyring's, with no tunnelling or recrossing. The continuum is that of pure water at 25 °C at every temperature, which is a rough stand-in for a hot or concentrated bath, and its own entropy is counted in the energy. Bringing molecules together costs a gas's entropy here, so a barrier from the separate reactants probably grows too fast with temperature, by roughly 15 kJ/mol in 100 K, and these rates give no reliable activation energy."}, "known_errors": "These calculations missed their check against measurements, in every method. On 31 measured rates of molecules in water, ωB97M-V's barriers are 13 kJ/mol (17%) off on average, which is over a hundredfold in rate. It orders 49 of 53 clearly different pairs of molecules' rates rightly, but its differences are about as far off as the measured ones are large. Against 19 etch rates of Si, Ge and their compounds, each taken as one site's barrier, it's 27 kJ/mol (30%) off, and orders only 16 of 21 clear pairs rightly, so it doesn't predict selectivities. Its 22 activation energies are 30 kJ/mol (51%) too low on average. No molecule tested an oxidation, fluoride's attack on Si, or any bond of Si or Ge but Si–O, and nothing tested HfO₂, ZrO₂, a low-k film or any III–V compound but AlN. For Si–Si and Si–H bonds, ωB97M-V's barriers are 4 kJ/mol (5%) off on average against five etch rates of silicon, in baths with no oxidant. In our own tests, three new searches in place of the one, with an earlier and less thorough way of following them up, moved 102 barriers by 4 kJ/mol (6%) on average, 13 of them by over 10, and by at most 26. Converging and vibrating the structures again in a triple-zeta basis on every atom moved 21 smaller cases' barriers by 1.2 kJ/mol (1.4%) on average, and by at most 4. The forces leave out the grid's response. Adding it, on a finer grid, moved 34 structures' free energies by 0.3 kJ/mol on average (0.4% of a typical barrier), and by at most 3.", "separate_reactants": {"about": "The zero of every level is the cluster alone at 1 mol/L, and the etchant together with its waters at 1 mol/L, each in the continuum.", "cluster": {"centre": "Si2", "centre's_charge": -0.2, "centre's_neighbours": [{"atoms": "Si2–Si5", "group": "SiH₃, which leaves", "length_ang": 2.345, "bond_order": 0.99, "charge": 0.43}, {"atoms": "Si2–Si1", "group": "SiH₃", "length_ang": 2.344, "bond_order": 0.99, "charge": 0.43, "angle_from_the_leaving_atom": 109}, {"atoms": "Si2–Si3", "group": "SiH₃", "length_ang": 2.345, "bond_order": 0.99, "charge": 0.43, "angle_from_the_leaving_atom": 109}, {"atoms": "Si2–Si4", "group": "SiH₃", "length_ang": 2.344, "bond_order": 0.99, "charge": 0.43, "angle_from_the_leaving_atom": 109}], "highest_filled_eV": -9.749, "lowest_empty_eV": 0.969}, "etchant_with_its_waters": {"molecules": "HF + 3 H₂O", "highest_filled_eV": -11.694}}, "mechanism": "associative: the centre takes a new group, and the bond breaks afterwards", "lowest_path_found": [{"point": "the reactants' complex", "molecules": "Si₅H₁₂ + HF + 3 H₂O", "free_energy_at_25_C_kJ_per_mol": {"ωB97M-V": 31.9, "PBE0-D3(BJ)": 32.2, "r²SCAN-D4": 32.3, "LC-ωPBE-D3(BJ)": 31.9, "ωB97M-V in C-PCM": 36.6}, "energy_without_thermal_terms_by_ωB97M-V_kJ_per_mol": -18.0, "centre": "Si2", "centre's_charge": -0.2, "centre's_neighbours": [{"atoms": "Si2–Si5", "group": "SiH₃, which leaves", "length_ang": 2.345, "bond_order": 0.99, "charge": 0.42}, {"atoms": "Si2–Si1", "group": "SiH₃", "length_ang": 2.346, "bond_order": 0.99, "charge": 0.42, "angle_from_the_leaving_atom": 109}, {"atoms": "Si2–Si3", "group": "SiH₃", "length_ang": 2.346, "bond_order": 0.99, "charge": 0.42, "angle_from_the_leaving_atom": 109}, {"atoms": "Si2–Si4", "group": "SiH₃", "length_ang": 2.346, "bond_order": 0.99, "charge": 0.42, "angle_from_the_leaving_atom": 109}], "imaginary_modes_counted_as_real_per_cm": ["38i"]}, {"point": "saddle 1", "what": "Between the two ends of its descents, Si2–F6 forms.", "unstable_mode_per_cm": "70i", "that_mode_mostly_changes": ["Si2–F6"], "free_energy_at_25_C_kJ_per_mol": {"ωB97M-V": 127.8, "PBE0-D3(BJ)": 135.5, "r²SCAN-D4": 132.1, "LC-ωPBE-D3(BJ)": 132.1, "ωB97M-V in C-PCM": 153.4}, "energy_without_thermal_terms_by_ωB97M-V_kJ_per_mol": 73.4, "centre": "Si2", "centre's_charge": 0.03, "centre's_neighbours": [{"atoms": "Si2–Si5", "group": "SiH₃, which leaves", "length_ang": 2.334, "bond_order": 0.97, "charge": 0.42}, {"atoms": "Si2–Si1", "group": "SiH₃", "length_ang": 2.392, "bond_order": 0.9, "charge": 0.27, "angle_from_the_leaving_atom": 101}, {"atoms": "Si2–Si3", "group": "SiH₃", "length_ang": 2.334, "bond_order": 0.97, "charge": 0.42, "angle_from_the_leaving_atom": 117}, {"atoms": "Si2–Si4", "group": "SiH₃", "length_ang": 2.335, "bond_order": 0.97, "charge": 0.42, "angle_from_the_leaving_atom": 116}, {"atoms": "Si2–F6", "group": "F", "length_ang": 2.205, "bond_order": 0.13, "charge": -0.79, "hydrogen_bonds_accepted": 0, "angle_from_the_leaving_atom": 77}]}, {"point": "intermediate 1", "what": "an adduct", "molecules": "Si₅H₁₂F⁻ + H₃O⁺ + 2 H₂O", "free_energy_at_25_C_kJ_per_mol": {"ωB97M-V": 105.8, "PBE0-D3(BJ)": 108.7, "r²SCAN-D4": 108.5, "LC-ωPBE-D3(BJ)": 117.1, "ωB97M-V in C-PCM": 127.3}, "energy_without_thermal_terms_by_ωB97M-V_kJ_per_mol": 53.9, "centre": "Si2", "centre's_charge": 0.31, "centre's_neighbours": [{"atoms": "Si2–Si5", "group": "SiH₃, which leaves", "length_ang": 2.591, "bond_order": 0.66, "charge": 0.11}, {"atoms": "Si2–Si1", "group": "SiH₃", "length_ang": 2.343, "bond_order": 0.96, "charge": 0.36, "angle_from_the_leaving_atom": 85}, {"atoms": "Si2–Si3", "group": "SiH₃", "length_ang": 2.342, "bond_order": 0.96, "charge": 0.36, "angle_from_the_leaving_atom": 86}, {"atoms": "Si2–Si4", "group": "SiH₃", "length_ang": 2.343, "bond_order": 0.96, "charge": 0.36, "angle_from_the_leaving_atom": 85}, {"atoms": "Si2–F6", "group": "F", "length_ang": 1.79, "bond_order": 0.33, "charge": -0.7, "hydrogen_bonds_accepted": 0, "angle_from_the_leaving_atom": 179}]}, {"point": "saddle 2", "what": "Between the two ends of its descents, Si2–Si5 breaks, H23 moves from O7 to Si5 and H24 moves from O9 to O7.", "unstable_mode_per_cm": "88i", "that_mode_mostly_changes": ["O7–H24", "Si5–H23", "O9–H24", "Si2–Si5"], "free_energy_at_25_C_kJ_per_mol": {"ωB97M-V": 142.1, "PBE0-D3(BJ)": 147.4, "r²SCAN-D4": 146.5, "LC-ωPBE-D3(BJ)": 156.8, "ωB97M-V in C-PCM": 158.4}, "energy_without_thermal_terms_by_ωB97M-V_kJ_per_mol": 93.8, "centre": "Si2", "centre's_charge": 0.53, "centre's_neighbours": [{"atoms": "Si2–Si5", "group": "SiH₃, which leaves", "length_ang": 3.554, "bond_order": 0.05, "charge": -0.21}, {"atoms": "Si2–Si1", "group": "SiH₃", "length_ang": 2.354, "bond_order": 0.97, "charge": 0.38, "angle_from_the_leaving_atom": 71}, {"atoms": "Si2–Si3", "group": "SiH₃", "length_ang": 2.353, "bond_order": 0.97, "charge": 0.38, "angle_from_the_leaving_atom": 72}, {"atoms": "Si2–Si4", "group": "SiH₃", "length_ang": 2.362, "bond_order": 0.96, "charge": 0.38, "angle_from_the_leaving_atom": 87}, {"atoms": "Si2–F6", "group": "F", "length_ang": 1.671, "bond_order": 0.56, "charge": -0.61, "hydrogen_bonds_accepted": 0, "angle_from_the_leaving_atom": 169}], "other_changing_bonds": [{"atoms": "Si5–H23", "length_ang": 2.26, "bond_order": 0.19}, {"atoms": "O7–H23", "length_ang": 1.023, "bond_order": 0.68}, {"atoms": "O7–H24", "length_ang": 1.333, "bond_order": 0.31}, {"atoms": "O9–H24", "length_ang": 1.112, "bond_order": 0.52}]}, {"point": "the products' complex", "molecules": "Si₄H₉F + SiH₄ + 3 H₂O", "free_energy_at_25_C_kJ_per_mol": {"ωB97M-V": -27.5, "PBE0-D3(BJ)": 8.0, "r²SCAN-D4": -4.5, "LC-ωPBE-D3(BJ)": -9.5, "ωB97M-V in C-PCM": -23.4}, "energy_without_thermal_terms_by_ωB97M-V_kJ_per_mol": -67.7, "centre": "Si2", "centre's_charge": 0.53, "centre's_neighbours": [{"atoms": "Si2–Si5", "group": "SiH₄, which leaves", "length_ang": 4.11, "bond_order": 0, "charge": 0.58}, {"atoms": "Si2–Si1", "group": "SiH₃", "length_ang": 2.35, "bond_order": 0.97, "charge": 0.4}, {"atoms": "Si2–Si3", "group": "SiH₃", "length_ang": 2.353, "bond_order": 0.97, "charge": 0.38}, {"atoms": "Si2–Si4", "group": "SiH₃", "length_ang": 2.352, "bond_order": 0.97, "charge": 0.38}, {"atoms": "Si2–F6", "group": "F", "length_ang": 1.676, "bond_order": 0.54, "charge": -0.61, "hydrogen_bonds_accepted": 0}], "imaginary_modes_counted_as_real_per_cm": ["24i"]}], "barrier": {"at_25_C_kJ_per_mol": {"ωB97M-V": 142.1, "PBE0-D3(BJ)": 147.4, "r²SCAN-D4": 146.5, "LC-ωPBE-D3(BJ)": 156.8, "ωB97M-V in C-PCM": 158.4}, "range_over_the_methods_kJ_per_mol": 16.3, "that_range_as_percent_of_ωB97M-V's_barrier": 11, "by_ωB97M-V_it_runs": "from the separate reactants to saddle 2", "its_parts_by_ωB97M-V_kJ_per_mol": {"energy_in_a_vacuum": 146.5, "the_continuum": -52.7, "zero_point_energy": -3.3, "thermal_enthalpy": 0.0, "minus_T_times_entropy": 51.6}, "the_same_rise_by_the_structures'_B3LYP-D4_kJ_per_mol": 166.4}, "rates": [{"celsius": 25, "barrier_by_ωB97M-V_kJ_per_mol": 142.1, "log10_of_the_rate_per_second_with_1_mol_per_L_of_etchant": {"ωB97M-V": -12.1, "PBE0-D3(BJ)": -13.0, "r²SCAN-D4": -12.9, "LC-ωPBE-D3(BJ)": -14.7, "ωB97M-V in C-PCM": -15.0}, "log10_of_the_dilute_rate_constant_from_the_separate_reactants_by_ωB97M-V_L_per_mol_s": -12.1}, {"celsius": 80, "barrier_by_ωB97M-V_kJ_per_mol": 151.7, "log10_of_the_rate_per_second_with_1_mol_per_L_of_etchant": {"ωB97M-V": -9.6, "PBE0-D3(BJ)": -10.4, "r²SCAN-D4": -10.2, "LC-ωPBE-D3(BJ)": -11.7, "ωB97M-V in C-PCM": -12.0}}], "another_path": {"mechanism": "direct: no adduct of the new group was found to lie on the path", "points": ["the reactants' complex", {"point": "saddle 3", "what": "Between the two ends of its descents, Si2–F6 forms, Si2–Si5 breaks, H23 moves from O7 to O9, H24 moves from O8 to O7, H25 moves from F6 to O8 and H26 moves from O9 to Si5.", "unstable_mode_per_cm": "159i", "that_mode_mostly_changes": ["Si5–H26", "O7–H23", "O9–H23", "Si2–Si5"], "free_energy_at_25_C_kJ_per_mol": {"ωB97M-V": 148.6, "PBE0-D3(BJ)": 154.1, "r²SCAN-D4": 150.3, "LC-ωPBE-D3(BJ)": 163.0, "ωB97M-V in C-PCM": 163.1}, "energy_without_thermal_terms_by_ωB97M-V_kJ_per_mol": 97.2, "centre": "Si2", "centre's_charge": 0.46, "centre's_neighbours": [{"atoms": "Si2–Si5", "group": "SiH₃, which leaves", "length_ang": 3.342, "bond_order": 0.13, "charge": -0.18}, {"atoms": "Si2–Si1", "group": "SiH₃", "length_ang": 2.347, "bond_order": 0.97, "charge": 0.38, "angle_from_the_leaving_atom": 75}, {"atoms": "Si2–Si3", "group": "SiH₃", "length_ang": 2.345, "bond_order": 0.97, "charge": 0.38, "angle_from_the_leaving_atom": 74}, {"atoms": "Si2–Si4", "group": "SiH₃", "length_ang": 2.365, "bond_order": 0.97, "charge": 0.39, "angle_from_the_leaving_atom": 85}, {"atoms": "Si2–F6", "group": "F", "length_ang": 1.697, "bond_order": 0.52, "charge": -0.6, "hydrogen_bonds_accepted": 1, "angle_from_the_leaving_atom": 172}], "other_changing_bonds": [{"atoms": "Si5–H26", "length_ang": 2.21, "bond_order": 0.21}, {"atoms": "O7–H23", "length_ang": 1.355, "bond_order": 0.3}, {"atoms": "O9–H23", "length_ang": 1.1, "bond_order": 0.54}, {"atoms": "O9–H26", "length_ang": 1.041, "bond_order": 0.64}]}, "the products' complex"], "barrier_at_25_C_kJ_per_mol": {"ωB97M-V": 148.6, "PBE0-D3(BJ)": 154.1, "r²SCAN-D4": 150.3, "LC-ωPBE-D3(BJ)": 163.0, "ωB97M-V in C-PCM": 163.1}}, "net_reaction": {"about": "That bond's reaction with the neutral reagent, between separate molecules in the continuum with no explicit water, each at 1 mol/L but for water, which is pure. Against eight measured equilibria, ωB97M-V's net reactions are 28 kJ/mol (109%) too favourable for the four in which HF replaces a borate's OH, and 6 (47%) off on average for the rest. Against the NBS tables (Wagman et al., J. Phys. Chem. Ref. Data 11, Suppl. 2, 1982), ωB97M-V in SMD hydrates a lone HF 14 kJ/mol (43%) too weakly, and a water 4 kJ/mol (16%) too strongly, which by itself makes the side with HF too high.", "smiles": "F + [SiH3][Si]([SiH3])([SiH3])[SiH3] >> F[Si]([SiH3])([SiH3])[SiH3] + [SiH4]", "free_energy_at_25_C_kJ_per_mol": {"ωB97M-V": -78.7, "PBE0-D3(BJ)": -54.5, "r²SCAN-D4": -71.6, "LC-ωPBE-D3(BJ)": -61.7, "CCSD(T)": -69.8, "ωB97M-V in C-PCM": -79.9}, "energy_without_thermal_terms_by_ωB97M-V_kJ_per_mol": -68.6}, "other_saddles_or_held_points": {"about": "These are the structures' own B3LYP-D4 energies, with no thermal terms, above the reactants' complex. None is on the paths above.", "list": [{"between": ["intermediate 1", "a side reaction's product"], "is_a_saddle": true, "energy_kJ_per_mol": 103.3, "changing_bonds_ang": ["Si–F 2.23", "Si–F 2.87"]}, {"between": ["intermediate 1", "an intermediate with the bond broken and a new group on the centre"], "is_a_saddle": true, "energy_kJ_per_mol": 130.7, "changing_bonds_ang": ["Si–Si 3.53"]}]}, "starts_in_the_search": 8558, "series": ["Si–SiH₃, with H or SiH₃ on the centre, in which what changes is the number of SiH₃ groups on the centre", "Si–SiH₃, with OH or SiH₃ on the centre, in which what changes is the number of SiH₃ groups on the centre", "Si–SiH₃, with F or SiH₃ on the centre, in which what changes is the number of SiH₃ groups on the centre", "Si–SiH₃, with SiH₃ or OSiH₃ on the centre, in which what changes is the number of OSiH₃ groups on the centre", "Si(SiH₃)₃–SiH₃ with each etchant"], "structures_ang": {"the separate cluster": ["Si -1.645 -0.179 1.660", "Si 0.002 0.001 0.002", "Si -0.176 2.089 -1.051", "Si 2.125 -0.210 0.975", "Si -0.302 -1.699 -1.583", "H -1.563 -1.501 2.335", "H -2.999 -0.040 1.061", "H -1.471 0.885 2.684", "H 0.858 2.225 -2.111", "H 0.011 3.185 -0.065", "H -1.516 2.241 -1.677", "H 2.344 0.861 1.983", "H 2.256 -1.527 1.652", "H 3.184 -0.105 -0.063", "H -1.643 -1.584 -2.216", "H 0.732 -1.605 -2.648", "H -0.197 -3.035 -0.939"], "the reactants' complex": ["Si -1.308 -2.211 0.183", "Si -0.818 -0.384 1.570", "Si 1.319 0.525 1.233", "Si -0.964 -1.100 3.799", "Si -2.418 1.293 1.215", "F 3.367 0.143 -2.343", "O 1.812 2.401 -2.907", "O -0.378 0.762 -2.575", "O 1.372 -1.123 -1.855", "H -0.199 -3.200 0.190", "H -2.531 -2.883 0.701", "H -1.574 -1.787 -1.215", "H 2.355 -0.539 1.212", "H 1.620 1.445 2.364", "H 1.391 1.304 -0.026", "H 0.032 -2.171 4.073", "H -0.702 0.031 4.727", "H -2.320 -1.640 4.085", "H -2.357 1.762 -0.197", "H -2.170 2.458 2.104", "H -3.790 0.782 1.477", "H 2.545 -0.433 -2.141", "H 2.478 1.698 -2.765", "H 1.964 2.712 -3.813", "H 0.318 1.451 -2.713", "H -0.938 1.101 -1.860", "H 0.631 -0.496 -2.100", "H 1.262 -1.902 -2.421"], "saddle 1": ["Si 0.805 -1.721 0.526", "Si 0.280 0.358 1.587", "Si 0.520 1.877 -0.168", "Si 1.928 0.492 3.236", "Si -1.886 -0.048 2.359", "F -0.259 2.267 2.550", "O -2.286 -0.471 -1.679", "O 1.380 -0.853 -3.401", "O -0.886 0.230 -3.652", "H 0.808 -2.896 1.454", "H -0.179 -2.096 -0.546", "H 2.136 -1.753 -0.160", "H 1.460 2.976 0.184", "H -0.785 2.492 -0.538", "H 1.059 1.256 -1.415", "H 2.757 1.718 3.076", "H 1.329 0.526 4.599", "H 2.876 -0.663 3.220", "H -2.365 -1.434 2.062", "H -1.986 0.121 3.834", "H -2.870 0.873 1.724", "H 0.045 -0.237 -3.558", "H 1.866 -0.344 -2.729", "H -1.738 -1.057 -1.127", "H 1.305 -1.748 -3.030", "H -2.525 0.277 -1.106", "H -1.480 -0.046 -2.837", "H -1.311 -0.094 -4.466"], "intermediate 1": ["Si 1.387 2.795 2.151", "Si -0.401 1.776 1.031", "Si -1.103 -0.348 1.725", "Si -1.079 2.591 -1.059", "Si 1.445 0.530 -0.293", "F -1.669 2.656 1.938", "O 1.209 -3.350 0.065", "O -1.101 -1.348 -2.605", "O -0.976 -3.433 -1.193", "H 2.369 1.778 2.629", "H 1.005 3.613 3.340", "H 2.130 3.705 1.232", "H -0.045 -1.011 2.540", "H -1.362 -1.236 0.557", "H -2.346 -0.361 2.553", "H -1.690 1.494 -1.865", "H -2.086 3.693 -1.015", "H 0.081 3.102 -1.845", "H 1.082 0.020 -1.669", "H 1.998 -0.721 0.351", "H 2.703 1.300 -0.590", "H 1.539 -2.432 0.125", "H 1.910 -3.844 -0.391", "H -1.690 -3.414 -0.530", "H -1.861 -0.788 -2.373", "H -1.059 -2.560 -1.768", "H -0.321 -0.809 -2.367", "H -0.068 -3.397 -0.675"], "saddle 2": ["Si -2.757 0.359 -1.155", "Si -1.275 1.952 -0.256", "Si 1.038 1.570 -0.460", "Si -1.904 2.648 1.911", "Si -0.558 -1.210 1.199", "F -1.522 3.298 -1.216", "O 0.342 -2.079 -1.825", "O 3.117 -1.634 0.950", "O 2.770 -2.118 -1.545", "H -2.126 -0.462 -2.218", "H -3.340 -0.522 -0.114", "H -3.880 1.120 -1.779", "H 1.362 0.690 -1.608", "H 1.633 1.021 0.781", "H 1.670 2.898 -0.715", "H -0.762 2.604 2.860", "H -2.373 4.061 1.823", "H -3.018 1.830 2.452", "H 0.634 -1.453 2.129", "H -1.016 0.078 1.870", "H -1.549 -2.139 1.880", "H 2.225 -1.569 1.348", "H -0.015 -1.729 -0.932", "H 1.670 -2.105 -1.704", "H 3.513 -0.758 1.090", "H 0.079 -1.414 -2.484", "H 3.104 -3.012 -1.734", "H 2.940 -1.925 -0.549"], "the products' complex": ["Si -0.404 -0.901 -2.367", "Si 0.644 -0.716 -0.273", "Si -0.725 0.079 1.467", "Si 2.752 0.327 -0.342", "Si 2.511 -2.267 3.044", "F 0.982 -2.298 0.164", "O -2.414 2.733 -1.347", "O -4.245 0.681 -1.018", "O 0.122 1.829 -0.983", "H 0.351 -0.157 -3.408", "H -1.794 -0.379 -2.327", "H -0.468 -2.331 -2.783", "H -0.070 1.201 2.188", "H -2.036 0.553 0.955", "H -0.982 -1.014 2.444", "H 3.830 -0.683 -0.167", "H 2.964 1.009 -1.646", "H 2.883 1.337 0.740", "H 3.406 -2.909 2.052", "H 3.209 -2.186 4.352", "H 1.269 -3.060 3.200", "H 2.176 -0.892 2.599", "H -2.647 3.421 -0.706", "H -3.083 2.019 -1.212", "H -4.074 0.312 -0.137", "H -3.950 -0.015 -1.627", "H 0.599 2.155 -1.760", "H -0.809 2.150 -1.105"], "saddle 3": ["Si -1.505 -1.341 0.580", "Si -0.595 0.804 0.861", "Si 1.216 1.755 -0.287", "Si -0.383 1.262 3.172", "Si 1.969 -1.291 1.322", "F -1.885 1.798 0.386", "O -0.249 -0.397 -3.177", "O -2.455 0.780 -2.191", "O 1.335 -1.677 -1.812", "H -1.187 -1.988 -0.713", "H -1.079 -2.226 1.693", "H -2.990 -1.207 0.667", "H 2.395 1.839 0.611", "H 1.598 1.062 -1.539", "H 0.834 3.155 -0.646", "H 0.949 1.825 3.511", "H -1.413 2.279 3.531", "H -0.625 0.056 4.005", "H 3.456 -1.004 1.288", "H 1.973 -2.750 1.731", "H 1.640 -0.675 2.663", "H 0.246 0.308 -3.625", "H 0.597 -1.083 -2.372", "H -1.030 0.052 -2.746", "H -2.406 1.341 -1.395", "H 1.385 -1.409 -0.807", "H -2.847 1.344 -2.875", "H 1.056 -2.611 -1.836"]}, "run_times": ["search by a learned potential (OrbMol-v2) plus a model of solvation (28 atoms): 924 s on 32 vCPUs (AMD EPYC).", "convergence of saddles, with the descents to their ends, by B3LYP-D4 in C-PCM water, in PySCF, 5 runs (28 atoms): 901 to 2,134 s each on 8 vCPUs (AMD EPYC, Intel Xeon).", "relaxation of the lowest candidates by B3LYP-D4 in C-PCM water, in PySCF, 4 runs (17 to 28 atoms): 21 to 499 s each on 8 vCPUs (AMD EPYC, Intel Xeon).", "vibrations by B3LYP-D4 in C-PCM water, in PySCF, 6 runs (28 atoms): 393 to 638 s each on 32 vCPUs (AMD EPYC, Intel Xeon).", "search by a learned potential (OrbMol-v2) plus a model of solvation, 3 runs (11 to 17 atoms): 19 to 238 s each on 16 vCPUs (AMD EPYC).", "vibrations by B3LYP-D4 in C-PCM water, in PySCF, 2 runs (14 to 17 atoms): 146 to 277 s each on 16 vCPUs (AMD EPYC).", "relaxation of the lowest candidates by B3LYP-D4 in C-PCM water, in PySCF, 4 runs (2 to 14 atoms): 12 to 117 s each on 4 vCPUs (AMD EPYC).", "vibrations by B3LYP-D4 in C-PCM water, in PySCF, 3 runs (2 to 11 atoms): 7 to 113 s each on 4 vCPUs (AMD EPYC).", "search by a learned potential (OrbMol-v2) plus a model of solvation, 2 runs (2 to 5 atoms): 11 to 16 s each on 4 vCPUs (AMD EPYC).", "def2-TZVPD single points in PySCF, in four functionals in SMD water, and in ωB97M-V also in C-PCM and a vacuum, 11 runs (2 to 28 atoms): 11 to 1,016 s each on 4 vCPUs (AMD EPYC, Intel Xeon)."]}